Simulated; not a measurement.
{"conductor": "Rh (fcc)", "boundary": "Σ3 (112)[1-10] symmetric tilt boundary", "disorientation_deg": 60.0, "guest": "F", "series": ["The resistance that guests add to the Σ3 (112)[1-10] symmetric tilt boundary of Rh (fcc)", "The resistance that F adds to conductors' grain boundaries"], "method": "Landauer transmission at zero bias between two semi-infinite perfect crystals, from plane-wave PAW DFT in our DFT code, in r²SCAN, PBEsol and LAK (the meta-GGA of Lebeda, Aschebrock and Kümmel), all on one structure. The junction's potential comes from a slab of 62 atoms, with about 15 Å or more of each crystal, k-points that span 38 Å or more, a Gaussian smearing of 0.1 eV and no search for lower electronic states. Each crystal's potential comes from a bulk run of its own. The plane waves fade out smoothly around 570 eV in r²SCAN, 510 eV in PBEsol and 570 eV in LAK. The conductance per area, G, is averaged over the electrons' energies at 300 K, with the atoms at rest, and is summed over 814 inequivalent k-points in r²SCAN, which the program refined. With G₁ and G₂ the perfect crystals' ballistic conductances, the specific resistance is 1/G − (1/G₁ + 1/G₂)/2, a formula that takes the arriving electrons' directions to be randomised. 1 fΩ m² is 10⁻¹⁵ Ω m². Those sizes and methods are of the cell with 5.65 guests per nm². The clean boundary has the same cutoffs, in its own repeat.", "structure_found_by": "The clean boundary is flat, ordered and at 0 K. 2,551 trials on interatomic potentials, ranked by the learned potential PET-MAD, proposed its forms. r²SCAN relaxed the best in a periodic bicrystal, whose boundaries are about 13 Å apart, and this is the lowest that ended soundly, or the simplest that ties with it. It was then set between two perfect crystals at r²SCAN's lattice, which were held at the offset of that bicrystal's grains, and r²SCAN relaxed the 19 Å between them again, in a slab with about 7 Å or more of each. At 1.41 guests per nm², a learned potential proposed the guest's sites, r²SCAN relaxed 7 of them, and the lowest sound one was taken. Each denser cell starts from that site in a smaller repeat, with no new search, so it needn't be the lowest form at its coverage, and whether it would form wasn't calculated. Every cell was relaxed as a bicrystal with guests at one of its two boundaries, whose grains could part and slide, and then between perfect crystals as the clean one was. The guests are an ordered array, and not a random one. The dilute guest had no moment over 0.1 μB, so no cell has spin.", "tests": "On 15 ordered grain boundaries in 11 conductors, 25 Å of each crystal in the slab changed the resistance by at most 0.5%. Relaxing a region about 10 Å thicker around each of those boundaries changed its resistance by at most 2%. As a second code, SIESTA with TBtrans repeated 200 of our smaller ordered boundaries in PBEsol, on the same structures and by the same formula. Of those, 95 had a guest, and 183 were drawn at random. It gave no result on 2 more. Our DFT code's whole resistance differed from SIESTA's by a median 1.3%, and by at most 20%. In seven null tests, in which the guest was the host's own atom in a shaken supercell, the resistance came within 1.5% of the clean boundary's, and our margin for a real change is twice that. Without the refined run, what the guests add in the main method moved by a median 0.2% of the clean boundary's resistance, and by at most 3%, in 51 cells of 19 cases. A null test at copper's coherent twin was then 3.6% off, so without that run the margin is 7% at a boundary that reflects under a tenth.", "lab_check": "We found no usable measurement of what a known amount of an impurity adds to a boundary's resistance. On elemental metals' clean boundaries this method missed its lab check, as in earlier studies, since real polycrystals resisted up to several times as much.", "the_dilute_site": {"about": "In r²SCAN, PBEsol and RPBE, on r²SCAN's structures, scaled to each method's lattice, at a fixed length and at 0 K. A negative energy favours the boundary over the guest's lowest site in the bulk. In 20 tests, twice the area moved such an energy by about 0.04 eV on average (3 to 6% of the mean size), and by 0.2 eV at most. The lab check above isn't of these energies.", "sort": "in place of Rh", "distance_from_the_boundary's_plane_A": 1.19, "segregation_energy_eV": {"r²SCAN": -1.05, "PBEsol": -1.04, "RPBE": -0.96}}, "by_coverage": [{"guests_per_nm2": 1.41, "guests'_spacing_along_their_rows_and_between_those_A": [8.5, 8.3], "doubts": ["Some of these results are doubtful; see the notes after them."], "results": {"r²SCAN": {"specific_resistance_fOhm_m2": 0.43, "conductance_per_fOhm_m2": 1.159, "perfect_crystal's_ballistic_conductance_per_fOhm_m2": 2.31, "percent_of_channels_reflected": 49.9, "program's_estimate_of_the_k_sum's_error_in_the_conductance_percent": 0.8}, "PBEsol": {"specific_resistance_fOhm_m2": 0.443, "conductance_per_fOhm_m2": 1.139, "perfect_crystal's_ballistic_conductance_per_fOhm_m2": 2.3, "percent_of_channels_reflected": 50.4, "program's_estimate_of_the_k_sum's_error_in_the_conductance_percent": 0.8}, "LAK": {"specific_resistance_fOhm_m2": 0.414, "conductance_per_fOhm_m2": 1.187, "perfect_crystal's_ballistic_conductance_per_fOhm_m2": 2.33, "percent_of_channels_reflected": 49.1, "program's_estimate_of_the_k_sum's_error_in_the_conductance_percent": 0.8}}, "clean_boundary's_specific_resistance_fOhm_m2": {"r²SCAN": 0.367, "PBEsol": 0.385, "LAK": 0.347}, "added_resistance_fOhm_m2": {"r²SCAN": 0.063, "PBEsol": 0.057, "LAK": 0.066}, "added_as_percent_of_the_clean": {"r²SCAN": 17, "PBEsol": 15, "LAK": 19}, "agreement": "All 3 methods with a value have it raise the resistance, by 15% to 19%.", "in_r²SCAN": {"guest's_neighbours_within_1.25_times_its_shortest_bonds_A": {"Rh": [2.12, 2.16]}, "widening_over_the_clean_boundary_A": -0.01, "grains'_slide_from_the_start_A": 0.01, "largest_change_in_a_distance_under_3.5_A_from_the_start_A": 0.01, "guest's_Bader_charge_e": -0.67}, "notes_on_the_results": {"doubts": ["In r²SCAN and PBEsol and LAK this cell or the clean one lacks the second, refined self-consistent run, so their difference is less sure."]}}, {"guests_per_nm2": 2.83, "guests'_spacing_along_their_rows_and_between_those_A": [5.4, 6.6], "doubts": ["Some of these results are doubtful; see the notes after them."], "results": {"r²SCAN": {"specific_resistance_fOhm_m2": 0.486, "conductance_per_fOhm_m2": 1.089, "perfect_crystal's_ballistic_conductance_per_fOhm_m2": 2.31, "percent_of_channels_reflected": 52.9, "program's_estimate_of_the_k_sum's_error_in_the_conductance_percent": 0.8}, "PBEsol": {"specific_resistance_fOhm_m2": 0.498, "conductance_per_fOhm_m2": 1.072, "perfect_crystal's_ballistic_conductance_per_fOhm_m2": 2.3, "percent_of_channels_reflected": 53.4, "program's_estimate_of_the_k_sum's_error_in_the_conductance_percent": 0.9}, "LAK": {"specific_resistance_fOhm_m2": 0.47, "conductance_per_fOhm_m2": 1.112, "perfect_crystal's_ballistic_conductance_per_fOhm_m2": 2.33, "percent_of_channels_reflected": 52.3, "program's_estimate_of_the_k_sum's_error_in_the_conductance_percent": 0.8}}, "clean_boundary's_specific_resistance_fOhm_m2": {"r²SCAN": 0.367, "PBEsol": 0.385, "LAK": 0.347}, "added_resistance_fOhm_m2": {"r²SCAN": 0.118, "PBEsol": 0.113, "LAK": 0.123}, "added_as_percent_of_the_clean": {"r²SCAN": 32, "PBEsol": 29, "LAK": 35}, "agreement": "All 3 methods with a value have it raise the resistance, by 29% to 35%.", "in_r²SCAN": {"guest's_neighbours_within_1.25_times_its_shortest_bonds_A": {"Rh": [2.11, 2.13]}, "widening_over_the_clean_boundary_A": -0.01, "grains'_slide_from_the_start_A": 0.01, "largest_change_in_a_distance_under_3.5_A_from_the_start_A": 0.09, "guest's_Bader_charge_e": -0.66}, "notes_on_the_results": {"doubts": ["In r²SCAN and PBEsol and LAK this cell or the clean one lacks the second, refined self-consistent run, so their difference is less sure."]}}, {"guests_per_nm2": 5.65, "guests'_spacing_along_their_rows_and_between_those_A": [2.7, 6.6], "doubts": ["Some of these results are doubtful; see the notes after them."], "results": {"r²SCAN": {"specific_resistance_fOhm_m2": 0.627, "conductance_per_fOhm_m2": 0.9443, "perfect_crystal's_ballistic_conductance_per_fOhm_m2": 2.32, "percent_of_channels_reflected": 59.2, "program's_estimate_of_the_k_sum's_error_in_the_conductance_percent": 0.8}, "PBEsol": {"specific_resistance_fOhm_m2": 0.627, "conductance_per_fOhm_m2": 0.9412, "perfect_crystal's_ballistic_conductance_per_fOhm_m2": 2.3, "percent_of_channels_reflected": 59.0, "program's_estimate_of_the_k_sum's_error_in_the_conductance_percent": 0.8}, "LAK": {"specific_resistance_fOhm_m2": 0.622, "conductance_per_fOhm_m2": 0.9519, "perfect_crystal's_ballistic_conductance_per_fOhm_m2": 2.33, "percent_of_channels_reflected": 59.2, "program's_estimate_of_the_k_sum's_error_in_the_conductance_percent": 0.8}}, "clean_boundary's_specific_resistance_fOhm_m2": {"r²SCAN": 0.367, "PBEsol": 0.385, "LAK": 0.347}, "added_resistance_fOhm_m2": {"r²SCAN": 0.26, "PBEsol": 0.241, "LAK": 0.274}, "added_as_percent_of_the_clean": {"r²SCAN": 71, "PBEsol": 63, "LAK": 79}, "agreement": "All 3 methods with a value have it raise the resistance, by 63% to 79%.", "in_r²SCAN": {"guest's_neighbours_within_1.25_times_its_shortest_bonds_A": {"Rh": [2.13, 2.13]}, "widening_over_the_clean_boundary_A": -0.01, "grains'_slide_from_the_start_A": 0.02, "largest_change_in_a_distance_under_3.5_A_from_the_start_A": 0.05, "guest's_Bader_charge_e": -0.65}, "notes_on_the_results": {"doubts": ["In r²SCAN and PBEsol and LAK this cell or the clean one lacks the second, refined self-consistent run, so their difference is less sure."]}}], "the_boundary": {"about": "In r²SCAN, for the clean boundary in the periodic bicrystal. A bond joins atoms within 3.24 Å. An atom is disturbed if its neighbours lie, as a root mean square, over a tenth of the shortest bond from their places in either grain.", "lattice_constants_A": [3.801, 3.801, 3.801], "energy_J_m2": 0.969, "excess_volume_A3_per_A2": 0.21, "repeat's_area_A2": 17.7, "the_boundary's_plane_is": "a glide plane", "disturbed_atoms_per_nm2": 33.9, "net_bonds_missing_per_nm2": 22.6, "shortest_distances_A": {"bicrystal": {"Rh–Rh": 2.59}, "bulk": {"Rh–Rh": 2.69}}}, "structure_at_5.65_guests_per_nm2": {"guest's_place_among_the_atoms_between_counted_from_0": 10, "repeat_in_the_plane_A": [[2.6874, 0.0, 0.0], [0.0, 6.5829, 0.0]], "lower_crystal": {"fills_the_heights_below_A": 3.204, "vectors_A": [[-2.6874, 0.0, 0.0], [0.0, -6.5829, 0.0], [1.3437, -2.1943, 0.7758]], "atoms_A": [["Rh", 0.67, 3.834, 6.695]]}, "atoms_between_A": [["Rh", 0.67, 6.026, 3.622], ["Rh", 2.014, 3.831, 4.357], ["Rh", 0.67, 1.644, 5.135], ["Rh", 2.014, 6.035, 5.944], ["Rh", 0.67, 3.834, 6.677], ["Rh", 2.014, 1.627, 7.466], ["Rh", 0.67, 6.025, 8.276], ["Rh", 2.014, 3.882, 8.986], ["Rh", 0.67, 1.68, 9.738], ["Rh", 0.67, 3.815, 11.264], ["F", 2.014, 6.244, 11.422], ["Rh", 2.014, 1.708, 12.023], ["Rh", 2.014, 4.977, 13.14], ["Rh", 0.671, 0.584, 13.983], ["Rh", 2.014, 2.792, 14.552], ["Rh", 0.671, 4.943, 15.44], ["Rh", 2.014, 0.559, 16.255], ["Rh", 0.671, 2.758, 16.943], ["Rh", 2.014, 4.941, 17.762], ["Rh", 0.671, 0.558, 18.542], ["Rh", 2.014, 2.754, 19.279], ["Rh", 0.671, 4.943, 20.089], ["Rh", 2.014, 0.556, 20.867], ["Rh", 0.671, 2.749, 21.617]], "upper_crystal": {"fills_the_heights_above_A": 22.023, "vectors_A": [[2.6874, 0.0, 0.0], [0.0, 6.5829, 0.0], [-1.3437, 2.1943, 0.7758]], "atoms_A": [["Rh", 0.671, 0.558, 18.532]]}}, "run_times": ["r²SCAN relaxation between two leads, in our DFT code, 2 runs (42 atoms): 49 to 206 s each on 16 vCPUs (AMD EPYC, AMD EPYC 9755).", "r²SCAN relaxation of a bicrystal and its third vector, in our DFT code, 2 runs (128 atoms): 111 to 206 s each on 32 vCPUs (AMD EPYC, AMD EPYC 9755).", "r²SCAN relaxation between two leads, in our DFT code, 2 runs (84 to 168 atoms): 353 to 1,023 s each on 32 vCPUs (AMD EPYC 9755).", "r²SCAN transmission in our DFT code, in which at least one calculation stopped for want of memory: 1,546 s on 32 vCPUs (AMD EPYC 9755).", "r²SCAN transmission in our DFT code (248 atoms): 419 s on one H100.", "PBEsol transmission in our DFT code, in which at least one calculation stopped for want of memory (248 atoms): 532 s on 32 vCPUs (AMD EPYC).", "PBEsol transmission in our DFT code (248 atoms): 350 s on one H100.", "LAK transmission in our DFT code, in which at least one calculation stopped for want of memory (248 atoms): 1,363 s on 32 vCPUs (AMD EPYC 9755).", "LAK transmission in our DFT code (248 atoms): 417 s on one H100.", "r²SCAN transmission in our DFT code, 2 runs (62 atoms): 770 to 2,047 s each on 16 vCPUs (Intel Xeon 6975P-C).", "PBEsol transmission in our DFT code, 2 runs (62 atoms): 660 to 995 s each on 16 vCPUs (Intel Xeon 6975P-C).", "LAK transmission in our DFT code, 2 runs (62 atoms): 691 to 1,395 s each on 16 vCPUs (Intel Xeon 6975P-C).", "r²SCAN relaxation of a bicrystal and its third vector, in our DFT code, 4 runs (32 to 64 atoms): 31 to 221 s each on 16 vCPUs (AMD EPYC 9755, Intel Xeon 6975P-C, Intel Xeon Platinum 8488C).", "r²SCAN transmission in our DFT code (124 atoms): 1,588 s on 32 vCPUs (Intel Xeon).", "PBEsol transmission in our DFT code (124 atoms): 1,856 s on 32 vCPUs (AMD EPYC 9755).", "LAK transmission in our DFT code (124 atoms): 2,529 s on 32 vCPUs (AMD EPYC 9755)."]}